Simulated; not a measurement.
{"material": "amorphous HfTiO₄ on Si", "family": "amorphous insulators on silicon, germanium and other cubic channels", "design": {"channel": "Si", "host": "Ti", "guest": "Hf", "share": 0.5, "nitrogen": 0}, "what": "one periodic stack of amorphous HfTiO₄ and Si(001), with two interfaces", "formula": "Hf19Ti19O92Si88", "method": "A stack is periodic, with two abrupt interfaces on Si(001), and has no native oxide, interlayer, hydrogen or fixed charge. The insulator has just enough extra anions to take the electrons of the faces' cut bonds. The insulator was melted and quenched between the faces by the learned potential PET-MAD, with every mass set to 25 u, under restraints that keep the channel whole, its back bonds free of anions, the anions apart and the film unpolarised. Then r²SCAN relaxed it for up to about eight steps at one k-point, with the channel's inner planes held, and lined up the two sides by the potentials at their atoms. The insulator's edges are medians over 6 cells of the glass alone, which PET-MAD quenched and r²SCAN relaxed. They are from PBE0 with 1/ε∞ of exact exchange, in one snapshot of PET-MAD's zero-point and 300 K vibrations. The channel's edges are HSE06's at r²SCAN's lattice, with the valence edge raised as spin–orbit coupling raises r²SCAN's. The code is our DFT code, but for the channel's lattice and spin–orbit shift and the glass's ε∞, which are VASP's.", "check_against_measurements": {"summary": "This method failed its check, against internal photoemission from one group on 12 channels and photoemission from seven groups on silicon. Between channels, a change in the insulator's conduction edge over the channel's valence edge was 0.68 eV off (root mean square), where 0.5 was allowed and predicting no change gives 0.70. A change of insulator was 0.69 eV off for electrons, against 0.64, and 0.87 for holes, against 0.92. Without silica, both were about twice as far off as predicting no change. Against internal photoemission, the conduction edges of insulators other than silica lay 0.5 eV too low on silicon, on average, and 0.5 eV too high on germanium. Barriers for holes were 0.7 eV too high on average, and Al₂O₃'s and HfO₂'s on silicon 0.9 to 2.3 eV too high. Nine of the alloy channels weren't compared, SiGe among them. The channel's gap, which the barrier for electrons subtracts, is unchecked, as are the density, the permittivity and the bonds.", "properties": {}}, "caveats": ["The potential feels no long-range field, and it sets where the ions near the interface end up, and so the interface's dipole. Melting eight pairs again in r²SCAN moved their mean barriers by up to 0.7 eV, and the standard errors leave that out.", "A stack has a gap if r²SCAN gives it over 0.3 eV at its one k-point. The others are averaged in, and the mean is unsound if they are the majority.", "By our own rule, a cell is partly crystallised if its cations' strongest Bragg peak is over half a perfect crystal's. Glassy ones have 0.15 to 0.4 of it, and some lie between.", "The hybrid's gaps of these glasses can miss those of real films by about 2 eV either way. Silica's is 9.9 eV against a measured 8.9 (Afanas'ev and Stesmans, 2000)."], "against_photoemission": "This very pair wasn't compared. In the check's Al₂Hf₂O₇ on Si, the insulator's conduction edge over the channel's valence edge is 0.76 eV below one group's measured value, and the barrier for holes is 1.77 eV above one group's measured value. In the check's HfO₂ on Si, the insulator's conduction edge over the channel's valence edge is 0.65 eV below the median of 3 series of measurements (whose values span 0.1 eV), and the barrier for holes is 1.12 eV above the median of 6 series of measurements (whose values span 0.6 eV). In the check's Hf₀.₇Si₀.₃O₂ on Si, the insulator's conduction edge over the channel's valence edge is 0.37 eV below the median of 2 series of measurements (whose values span 0.5 eV), and the barrier for holes is 1.20 eV above the median of 2 series of measurements (whose values span 0.6 eV). In the check's Hf₀.₉Si₀.₁O₂ on Si, the insulator's conduction edge over the channel's valence edge is 0.25 eV below one group's measured value, and the barrier for holes is 0.63 eV above one group's measured value. In the check's TiO₂ on Si, the barrier for holes is 1.13 eV above one group's measured value. This design may miss by another amount.", "this_stack": {"electron_barrier_ev": null, "hole_barrier_ev": null, "r2scan_gap_at_one_k_point_ev": 0.144}, "mean_of_all_stacks": {"electron_barrier_ev": null, "hole_barrier_ev": null, "percent_with_a_gap": 40.0}, "partly_crystallised": false, "strongest_bragg_peak_of_the_cations": 0.233, "mean_atom_of_the_channel_faces": {"bonds_to_insulator_anions": 2.0, "bonds_to_insulator_cations": 0.0, "bonds_along_the_face": 0.0, "share_with_under_four_bonds": 0.0}, "largest_force_left_ev_angstrom": 0.027, "quench_ps": 14.1, "structure_from_learned_potential": {"lattice_angstrom": [[10.88, 0.0, 0.0], [0.0, 10.88, 0.0], [0.0, 0.0, 31.47]], "sites_fractional": [["Si", 0.0134, 0.0205, 0.4325], ["Si", 0.2153, 0.2341, 0.4356], ["Si", 0.0187, 0.524, 0.4287], ["Si", 0.2447, 0.7092, 0.4362], ["Si", 0.5134, 0.0172, 0.4352], ["Si", 0.7279, 0.2175, 0.4315], ["Si", 0.525, 0.5224, 0.4312], ["Si", 0.7409, 0.7221, 0.4301], ["Si", 0.1202, 0.3722, 0.3883], ["Si", 0.3692, 0.1278, 0.3935], ["Si", 0.133, 0.8697, 0.3956], ["Si", 0.3779, 0.6179, 0.3868], ["Si", 0.6259, 0.3698, 0.391], ["Si", 0.873, 0.12, 0.3872], ["Si", 0.6241, 0.873, 0.392], ["Si", 0.8786, 0.6249, 0.3849], ["Si", 0.9958, 0.2494, 0.345], ["Si", 0.2504, 0.9979, 0.3487], ["Si", 0.0057, 0.7562, 0.3465], ["Si", 0.2486, 0.4949, 0.3453], ["Si", 0.4956, 0.2491, 0.3477], ["Si", 0.7465, 0.9945, 0.3459], ["Si", 0.5, 0.7514, 0.3463], ["Si", 0.7491, 0.4954, 0.3458], ["Si", 0.125, 0.125, 0.3025], ["Si", 0.375, 0.375, 0.3025], ["Si", 0.125, 0.625, 0.3025], ["Si", 0.375, 0.875, 0.3025], ["Si", 0.625, 0.125, 0.3025], ["Si", 0.875, 0.375, 0.3025], ["Si", 0.625, 0.625, 0.3025], ["Si", 0.875, 0.875, 0.3025], ["Si", 0.0, 0.0, 0.2593], ["Si", 0.25, 0.25, 0.2593], ["Si", 0.0, 0.5, 0.2593], ["Si", 0.25, 0.75, 0.2593], ["Si", 0.5, 0.0, 0.2593], ["Si", 0.75, 0.25, 0.2593], ["Si", 0.5, 0.5, 0.2593], ["Si", 0.75, 0.75, 0.2593], ["Si", 0.125, 0.375, 0.2161], ["Si", 0.375, 0.125, 0.2161], ["Si", 0.125, 0.875, 0.2161], ["Si", 0.375, 0.625, 0.2161], ["Si", 0.625, 0.375, 0.2161], ["Si", 0.875, 0.125, 0.2161], ["Si", 0.625, 0.875, 0.2161], ["Si", 0.875, 0.625, 0.2161], ["Si", 0.0, 0.25, 0.1729], ["Si", 0.25, 0.0, 0.1729], ["Si", 0.0, 0.75, 0.1729], ["Si", 0.25, 0.5, 0.1729], ["Si", 0.5, 0.25, 0.1729], ["Si", 0.75, 0.0, 0.1729], ["Si", 0.5, 0.75, 0.1729], ["Si", 0.75, 0.5, 0.1729], ["Si", 0.125, 0.125, 0.1296], ["Si", 0.375, 0.375, 0.1296], ["Si", 0.125, 0.625, 0.1296], ["Si", 0.375, 0.875, 0.1296], ["Si", 0.625, 0.125, 0.1296], ["Si", 0.875, 0.375, 0.1296], ["Si", 0.625, 0.625, 0.1296], ["Si", 0.875, 0.875, 0.1296], ["Si", 0.9979, 0.0035, 0.086], ["Si", 0.2471, 0.2507, 0.085], ["Si", 0.0066, 0.4898, 0.0867], ["Si", 0.2505, 0.7498, 0.0862], ["Si", 0.5011, 0.9988, 0.0881], ["Si", 0.7435, 0.2597, 0.0856], ["Si", 0.4995, 0.5018, 0.0839], ["Si", 0.7495, 0.7492, 0.0865], ["Si", 0.1207, 0.3639, 0.0374], ["Si", 0.3781, 0.1244, 0.0456], ["Si", 0.1296, 0.8824, 0.0441], ["Si", 0.3689, 0.6217, 0.0406], ["Si", 0.6274, 0.3884, 0.0369], ["Si", 0.8665, 0.1288, 0.0451], ["Si", 0.6216, 0.8736, 0.0442], ["Si", 0.8795, 0.6189, 0.0481], ["Si", 0.9633, 0.257, 0.9947], ["Si", 0.2774, 0.9834, 0.0009], ["Si", 0.0197, 0.7311, 0.009], ["Si", 0.2198, 0.5181, 0.996], ["Si", 0.5147, 0.2317, 0.0017], ["Si", 0.7201, 0.0253, 0.0038], ["Si", 0.4773, 0.7717, 0.0014], ["Si", 0.7892, 0.4954, 0.9948], ["Hf", 0.6186, 0.14, 0.8329], ["O", 0.1205, 0.8183, 0.6811], ["Ti", 0.5205, 0.44, 0.8449], ["O", 0.2071, 0.7066, 0.7426], ["Hf", 0.7853, 0.4507, 0.6775], ["O", 0.1214, 0.6321, 0.9918], ["O", 0.773, 0.0968, 0.8655], ["O", 0.6331, 0.6233, 0.4417], ["O", 0.2878, 0.009, 0.801], ["O", 0.4756, 0.7456, 0.5509], ["O", 0.5583, 0.2608, 0.5734], ["Ti", 0.5488, 0.549, 0.7467], ["O", 0.7999, 0.8064, 0.8929], ["Hf", 0.3088, 0.7615, 0.689], ["O", 0.1105, 0.4063, 0.8639], ["O", 0.9463, 0.4778, 0.4707], ["O", 0.1812, 0.0579, 0.6999], ["O", 0.8923, 0.6011, 0.6677], ["Ti", 0.5189, 0.9037, 0.5312], ["O", 0.5879, 0.5545, 0.8777], ["O", 0.9372, 0.7771, 0.969], ["Ti", 0.7349, 0.164, 0.6751], ["O", 0.2322, 0.1875, 0.8808], ["O", 0.4904, 0.9995, 0.5759], ["Ti", 0.5124, 0.6876, 0.9036], ["O", 0.0158, 0.1239, 0.8566], ["Hf", 0.8842, 0.0537, 0.9152], ["O", 0.2452, 0.4753, 0.9478], ["O", 0.1573, 0.4143, 0.5997], ["O", 0.4094, 0.8167, 0.6367], ["O", 0.8204, 0.9166, 0.8115], ["O", 0.0336, 0.6302, 0.9044], ["O", 0.7506, 0.3116, 0.6362], ["O", 0.7035, 0.5813, 0.7176], ["O", 0.6175, 0.1277, 0.9891], ["O", 0.4674, 0.5351, 0.7979], ["O", 0.1252, 0.6199, 0.4444], ["O", 0.1161, 0.1232, 0.4458], ["O", 0.4669, 0.4934, 0.4776], ["Hf", 0.1857, 0.3482, 0.5393], ["O", 0.554, 0.9851, 0.8001], ["O", 0.884, 0.86, 0.6592], ["O", 0.3864, 0.0648, 0.6458], ["O", 0.2098, 0.6378, 0.8335], ["Ti", 0.8215, 0.6233, 0.7756], ["O", 0.6567, 0.7208, 0.7843], ["O", 0.4701, 0.0844, 0.8704], ["O", 0.3768, 0.877, 0.9864], ["O", 0.0389, 0.0299, 0.7621], ["Ti", 0.8191, 0.3277, 0.7657], ["O", 0.5401, 0.2699, 0.7913], ["O", 0.2747, 0.2017, 0.5582], ["Hf", 0.5337, 0.8444, 0.7584], ["O", 0.622, 0.1183, 0.4452], ["O", 0.7755, 0.4372, 0.5464], ["O", 0.739, 0.4613, 0.7864], ["O", 0.1855, 0.2425, 0.7866], ["Ti", 0.8616, 0.9643, 0.6141], ["O", 0.4597, 0.9619, 0.48], ["O", 0.9891, 0.0502, 0.6329], ["O", 0.4571, 0.6715, 0.7253], ["O", 0.8424, 0.6675, 0.829], ["Ti", 0.2974, 0.1729, 0.6812], ["Hf", 0.2427, 0.4402, 0.6508], ["Hf", 0.5355, 0.9449, 0.6575], ["Hf", 0.0112, 0.9828, 0.6928], ["O", 0.3732, 0.4076, 0.8691], ["O", 0.3976, 0.7845, 0.7983], ["O", 0.2665, 0.9168, 0.8834], ["Hf", 0.1949, 0.5565, 0.8912], ["O", 0.4868, 0.4139, 0.72], ["O", 0.7104, 0.0401, 0.6319], ["Ti", 0.7361, 0.7982, 0.8393], ["O", 0.411, 0.9024, 0.7115], ["O", 0.8119, 0.7547, 0.4746], ["O", 0.9357, 0.9805, 0.4748], ["O", 0.6453, 0.8669, 0.7061], ["O", 0.8572, 0.0923, 0.7036], ["O", 0.227, 0.0505, 0.958], ["O", 0.7609, 0.1734, 0.7868], ["O", 0.3274, 0.713, 0.4793], ["Ti", 0.1159, 0.2616, 0.842], ["Hf", 0.0339, 0.6698, 0.7119], ["O", 0.6482, 0.5426, 0.6364], ["O", 0.7899, 0.5739, 0.9504], ["Ti", 0.8899, 0.6904, 0.9234], ["Hf", 0.5027, 0.6645, 0.6126], ["Ti", 0.8368, 0.8875, 0.5087], ["O", 0.914, 0.3698, 0.7161], ["O", 0.3497, 0.5986, 0.6488], ["Hf", 0.645, 0.41, 0.5868], ["O", 0.8749, 0.7519, 0.7342], ["O", 0.5818, 0.1192, 0.6956], ["Hf", 0.097, 0.3921, 0.7453], ["O", 0.1209, 0.5208, 0.6914], ["O", 0.3621, 0.2934, 0.6412], ["O", 0.8748, 0.3751, 0.9849], ["O", 0.8923, 0.8884, 0.5636], ["O", 0.242, 0.3084, 0.4782], ["O", 0.2679, 0.5178, 0.5326], ["O", 0.0259, 0.945, 0.9106], ["Ti", 0.3988, 0.5956, 0.5177], ["O", 0.9704, 0.183, 0.9492], ["O", 0.3558, 0.6644, 0.8996], ["O", 0.3689, 0.1721, 0.7325], ["Ti", 0.2941, 0.6271, 0.7874], ["Hf", 0.4064, 0.2435, 0.8981], ["Ti", 0.2119, 0.0901, 0.7628], ["Hf", 0.4058, 0.9176, 0.8433], ["Ti", 0.5274, 0.257, 0.7352], ["O", 0.9792, 0.5545, 0.7617], ["Ti", 0.1675, 0.0286, 0.9042], ["O", 0.5594, 0.8171, 0.8666], ["O", 0.5036, 0.5244, 0.5689], ["O", 0.5459, 0.718, 0.9595], ["Ti", 0.8794, 0.3695, 0.5078], ["O", 0.2378, 0.4779, 0.7686], ["O", 0.1824, 0.3018, 0.6949], ["Hf", 0.9067, 0.0744, 0.8065], ["O", 0.4455, 0.2667, 0.9574], ["O", 0.9688, 0.2928, 0.793], ["O", 0.5779, 0.2917, 0.8708], ["O", 0.0099, 0.3024, 0.5318], ["Hf", 0.4166, 0.1679, 0.5917], ["O", 0.6397, 0.7895, 0.6296], ["O", 0.7806, 0.9862, 0.9591], ["O", 0.6801, 0.9279, 0.5193], ["Hf", 0.7556, 0.7364, 0.6787], ["O", 0.6983, 0.3066, 0.7175], ["O", 0.7919, 0.2633, 0.4751]]}, "structure_after_r2scan": {"lattice_angstrom": [[10.88, 0.0, 0.0], [0.0, 10.88, 0.0], [0.0, 0.0, 31.47]], "sites_fractional": [["Si", 0.0159, 0.0239, 0.4319], ["Si", 0.2167, 0.2359, 0.4342], ["Si", 0.0204, 0.5268, 0.4274], ["Si", 0.2444, 0.7124, 0.4341], ["Si", 0.517, 0.0212, 0.4334], ["Si", 0.7301, 0.2195, 0.4311], ["Si", 0.5259, 0.5248, 0.4299], ["Si", 0.7399, 0.7229, 0.4289], ["Si", 0.121, 0.3738, 0.3879], ["Si", 0.3705, 0.1298, 0.3931], ["Si", 0.1332, 0.8724, 0.3954], ["Si", 0.3789, 0.6202, 0.3861], ["Si", 0.6272, 0.3711, 0.391], ["Si", 0.8745, 0.1219, 0.3871], ["Si", 0.6258, 0.8755, 0.3916], ["Si", 0.8788, 0.6266, 0.3844], ["Si", 0.9969, 0.2506, 0.3447], ["Si", 0.2512, 0.9994, 0.3482], ["Si", 0.0067, 0.7576, 0.3462], ["Si", 0.2496, 0.4961, 0.3448], ["Si", 0.4972, 0.2503, 0.3472], ["Si", 0.7486, 0.9962, 0.3455], ["Si", 0.5015, 0.753, 0.3457], ["Si", 0.7496, 0.4962, 0.3454], ["Si", 0.125, 0.125, 0.3025], ["Si", 0.375, 0.375, 0.3025], ["Si", 0.125, 0.625, 0.3025], ["Si", 0.375, 0.875, 0.3025], ["Si", 0.625, 0.125, 0.3025], ["Si", 0.875, 0.375, 0.3025], ["Si", 0.625, 0.625, 0.3025], ["Si", 0.875, 0.875, 0.3025], ["Si", 0.0, 0.0, 0.2593], ["Si", 0.25, 0.25, 0.2593], ["Si", 0.0, 0.5, 0.2593], ["Si", 0.25, 0.75, 0.2593], ["Si", 0.5, 0.0, 0.2593], ["Si", 0.75, 0.25, 0.2593], ["Si", 0.5, 0.5, 0.2593], ["Si", 0.75, 0.75, 0.2593], ["Si", 0.125, 0.375, 0.2161], ["Si", 0.375, 0.125, 0.2161], ["Si", 0.125, 0.875, 0.2161], ["Si", 0.375, 0.625, 0.2161], ["Si", 0.625, 0.375, 0.2161], ["Si", 0.875, 0.125, 0.2161], ["Si", 0.625, 0.875, 0.2161], ["Si", 0.875, 0.625, 0.2161], ["Si", 0.0, 0.25, 0.1729], ["Si", 0.25, 0.0, 0.1729], ["Si", 0.0, 0.75, 0.1729], ["Si", 0.25, 0.5, 0.1729], ["Si", 0.5, 0.25, 0.1729], ["Si", 0.75, 0.0, 0.1729], ["Si", 0.5, 0.75, 0.1729], ["Si", 0.75, 0.5, 0.1729], ["Si", 0.125, 0.125, 0.1296], ["Si", 0.375, 0.375, 0.1296], ["Si", 0.125, 0.625, 0.1296], ["Si", 0.375, 0.875, 0.1296], ["Si", 0.625, 0.125, 0.1296], ["Si", 0.875, 0.375, 0.1296], ["Si", 0.625, 0.625, 0.1296], ["Si", 0.875, 0.875, 0.1296], ["Si", 0.9989, 0.0027, 0.0865], ["Si", 0.2481, 0.2504, 0.0851], ["Si", 0.006, 0.4906, 0.087], ["Si", 0.2503, 0.7499, 0.0863], ["Si", 0.5016, 0.999, 0.0875], ["Si", 0.7447, 0.2579, 0.0855], ["Si", 0.4994, 0.5015, 0.0842], ["Si", 0.7489, 0.7502, 0.0871], ["Si", 0.1228, 0.3658, 0.0379], ["Si", 0.3777, 0.1249, 0.0447], ["Si", 0.1289, 0.8829, 0.0437], ["Si", 0.3696, 0.6221, 0.0408], ["Si", 0.6259, 0.3864, 0.0372], ["Si", 0.8694, 0.1269, 0.0451], ["Si", 0.6244, 0.8743, 0.0434], ["Si", 0.8782, 0.6207, 0.0489], ["Si", 0.9668, 0.2594, 0.9971], ["Si", 0.2785, 0.9815, 0.001], ["Si", 0.0184, 0.7313, 0.0095], ["Si", 0.2199, 0.5209, 0.997], ["Si", 0.5166, 0.229, 0.001], ["Si", 0.7243, 0.0253, 0.0031], ["Si", 0.4776, 0.7721, 0.0024], ["Si", 0.7885, 0.4925, 0.9978], ["Hf", 0.6245, 0.134, 0.8301], ["O", 0.1247, 0.8172, 0.6795], ["Ti", 0.5194, 0.4457, 0.8468], ["O", 0.2112, 0.7062, 0.7411], ["Hf", 0.7912, 0.4475, 0.6757], ["O", 0.12, 0.6331, 0.9921], ["O", 0.7774, 0.1019, 0.8647], ["O", 0.6322, 0.6262, 0.4426], ["O", 0.2946, 0.0058, 0.7972], ["O", 0.4761, 0.7469, 0.5487], ["O", 0.567, 0.2631, 0.5726], ["Ti", 0.5523, 0.5464, 0.7452], ["O", 0.7902, 0.7805, 0.8927], ["Hf", 0.3128, 0.7591, 0.6868], ["O", 0.1192, 0.4027, 0.8619], ["O", 0.9483, 0.4838, 0.4703], ["O", 0.1818, 0.0584, 0.696], ["O", 0.8986, 0.5971, 0.6657], ["Ti", 0.5202, 0.9052, 0.5279], ["O", 0.5933, 0.5557, 0.8791], ["O", 0.9385, 0.7757, 0.9681], ["Ti", 0.7416, 0.1631, 0.6708], ["O", 0.2389, 0.1835, 0.8783], ["O", 0.493, 0.0006, 0.573], ["Ti", 0.5155, 0.6899, 0.9042], ["O", 0.0209, 0.126, 0.8545], ["Hf", 0.8883, 0.0674, 0.9157], ["O", 0.2465, 0.4807, 0.9482], ["O", 0.1636, 0.4148, 0.5985], ["O", 0.4134, 0.8181, 0.6349], ["O", 0.8263, 0.9113, 0.8144], ["O", 0.0349, 0.6216, 0.9043], ["O", 0.7557, 0.3122, 0.6338], ["O", 0.7067, 0.5773, 0.7158], ["O", 0.621, 0.127, 0.9884], ["O", 0.4726, 0.5294, 0.7972], ["O", 0.1276, 0.6209, 0.4439], ["O", 0.1168, 0.127, 0.4465], ["O", 0.4653, 0.4952, 0.4763], ["Hf", 0.1888, 0.3508, 0.5367], ["O", 0.5614, 0.9779, 0.7981], ["O", 0.8848, 0.8555, 0.6568], ["O", 0.3955, 0.0663, 0.6434], ["O", 0.2133, 0.6351, 0.8323], ["Ti", 0.8274, 0.6189, 0.7721], ["O", 0.659, 0.715, 0.7827], ["O", 0.4767, 0.0804, 0.8679], ["O", 0.3778, 0.8762, 0.986], ["O", 0.0425, 0.0257, 0.7597], ["Ti", 0.8289, 0.3202, 0.7629], ["O", 0.5478, 0.2501, 0.785], ["O", 0.2808, 0.2072, 0.5572], ["Hf", 0.5374, 0.84, 0.7561], ["O", 0.6243, 0.1212, 0.4462], ["O", 0.7801, 0.445, 0.5452], ["O", 0.7513, 0.4545, 0.7831], ["O", 0.1934, 0.2374, 0.7835], ["Ti", 0.8635, 0.9575, 0.6107], ["O", 0.4595, 0.9652, 0.478], ["O", 0.993, 0.0424, 0.6289], ["O", 0.4588, 0.6673, 0.7241], ["O", 0.8487, 0.6633, 0.8252], ["Ti", 0.3, 0.1718, 0.6771], ["Hf", 0.2504, 0.4404, 0.6484], ["Hf", 0.5406, 0.9438, 0.6548], ["Hf", 0.0148, 0.9799, 0.6889], ["O", 0.3742, 0.4086, 0.8713], ["O", 0.4021, 0.7807, 0.7964], ["O", 0.2665, 0.9157, 0.8806], ["Hf", 0.1976, 0.5535, 0.891], ["O", 0.4942, 0.4127, 0.7177], ["O", 0.7144, 0.0381, 0.6287], ["Ti", 0.738, 0.7873, 0.8384], ["O", 0.4135, 0.8996, 0.7101], ["O", 0.8139, 0.754, 0.4735], ["O", 0.938, 0.9829, 0.4745], ["O", 0.6472, 0.8566, 0.7029], ["O", 0.8642, 0.0936, 0.6994], ["O", 0.2297, 0.0461, 0.9568], ["O", 0.7733, 0.1653, 0.7846], ["O", 0.3262, 0.7182, 0.478], ["Ti", 0.1233, 0.2595, 0.8389], ["Hf", 0.0368, 0.6677, 0.7093], ["O", 0.6597, 0.5507, 0.6347], ["O", 0.7894, 0.5681, 0.9525], ["Ti", 0.8904, 0.68, 0.925], ["Hf", 0.506, 0.668, 0.6089], ["Ti", 0.8385, 0.8867, 0.5064], ["O", 0.9212, 0.3672, 0.7134], ["O", 0.356, 0.5999, 0.6466], ["Hf", 0.6502, 0.4151, 0.5846], ["O", 0.8758, 0.747, 0.7313], ["O", 0.59, 0.1139, 0.6928], ["Hf", 0.1042, 0.3919, 0.7425], ["O", 0.1291, 0.5214, 0.6893], ["O", 0.3707, 0.2939, 0.6394], ["O", 0.8744, 0.3736, 0.9869], ["O", 0.895, 0.8793, 0.5616], ["O", 0.245, 0.3115, 0.4768], ["O", 0.2686, 0.5217, 0.5319], ["O", 0.0235, 0.9519, 0.9093], ["Ti", 0.397, 0.6004, 0.5147], ["O", 0.9781, 0.1908, 0.9501], ["O", 0.3593, 0.6659, 0.8983], ["O", 0.3725, 0.1686, 0.7283], ["Ti", 0.2962, 0.627, 0.7859], ["Hf", 0.4122, 0.2385, 0.8961], ["Ti", 0.2171, 0.0863, 0.759], ["Hf", 0.4082, 0.9144, 0.8415], ["Ti", 0.5329, 0.2508, 0.73], ["O", 0.9876, 0.554, 0.759], ["Ti", 0.17, 0.0276, 0.9033], ["O", 0.5589, 0.8158, 0.8656], ["O", 0.5081, 0.5251, 0.5678], ["O", 0.5461, 0.7184, 0.96], ["Ti", 0.8831, 0.3739, 0.5064], ["O", 0.2439, 0.4756, 0.767], ["O", 0.1885, 0.3022, 0.6922], ["Hf", 0.9139, 0.0655, 0.8059], ["O", 0.4505, 0.2608, 0.9552], ["O", 0.9789, 0.2965, 0.7905], ["O", 0.5771, 0.2915, 0.8653], ["O", 0.0128, 0.3072, 0.5314], ["Hf", 0.4242, 0.1694, 0.5886], ["O", 0.6446, 0.7923, 0.625], ["O", 0.7858, 0.9897, 0.9575], ["O", 0.6816, 0.9298, 0.5176], ["Hf", 0.756, 0.7282, 0.6735], ["O", 0.7054, 0.3016, 0.7142], ["O", 0.7956, 0.2656, 0.4748]]}, "definitions": "The barrier for holes is the channel's valence edge less the insulator's, and that for electrons is the insulator's conduction edge less the channel's. By our own rule, the glass's valence edge passes over one filled level for every 20 anions, which in oxides usually puts it 0.2 to 0.7 eV under the highest, and with nitrogen can put it further. Its conduction edge passes over up to as many empty levels that are spread over fewer than ten atoms.", "notes_on_the_results": {"why_null": "Most of this design's stacks have no gap, so charge can cross their interfaces and pin the line-up. The mean barriers are left null, as are those of each stack with no gap."}, "run_times": ["r²SCAN and HSE06 on the channel's crystal in our DFT code (8 atoms): 26 s on 16 vCPUs (Intel Xeon).", "melt, quench and vibrations of the glass with PET-MAD, 6 runs (102 atoms): 2,140 to 2,190 s each on 4 vCPUs (AMD EPYC).", "r²SCAN relaxation of the glass in our DFT code, 6 runs (102 atoms): 198 to 529 s each on 16 vCPUs (AMD EPYC, Intel Xeon).", "levels of the glass in our DFT code, once with HSE06 and twice with dielectric-dependent PBE0, 6 runs (102 atoms): 435 to 1,007 s each on 16 vCPUs (AMD EPYC, Intel Xeon).", "melt and quench of the insulator on the channel with PET-MAD, 10 runs (218 atoms): 1,124 to 1,608 s each on 16 vCPUs (AMD EPYC).", "r²SCAN relaxation of the stack in our DFT code, 10 runs (218 atoms): 143 to 452 s each on 16 vCPUs (AMD EPYC)."]}